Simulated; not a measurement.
{"formula": "Cs2NaLaBr6", "space_group": "Fm-3m", "property": "refractive index and optical absorption", "method": {"name": "r²SCAN+rVV10 by independent particles, moved to HSE06's gap, without excitons, local fields, phonons or spin–orbit coupling", "program": "dft", "known_error": "In our tests on 54 crystals with direct gaps over 1.2 eV, it missed the refractive index measured below the gap by 3% on average, while Abbe numbers were about a quarter too high, and absorption near the edge was often only half the measured."}, "notes": ["r²SCAN+rVV10 misplaces the f levels of La, so the transitions from or to them are unreliable.", "The onsets rest on HSE06's gap, which is too narrow in such halides, and leave out excitons, which lower a real edge and so take back part of that error. In our tests on five, that gap lay from 1.5 eV under the measured edge of absorption to 0.3 above it.", "The remaining notes are on the crystal's structure and ground state.", "The gap of a halide in r²SCAN+rVV10 is typically 25 to 35% too narrow, by our tests."], "caution": "Some of these results are doubtful; see the notes after them.", "structure": {"cell": {"a": 11.466}, "sites": [["Cs", "8c", 0.25, 0.25, 0.25], ["Na", "4a", 0, 0, 0], ["La", "4b", 0.5, 0.5, 0.5], ["Br", "24e", 0.2471, 0, 0]], "relaxed_in": "r²SCAN+rVV10", "starting_structure": "a calculated one from the Materials Project"}, "values": {"refractive_index_at_long_wavelengths": 1.73, "electronic_permittivity": 2.99, "refractive_index_at_589_nm": 1.76, "abbe_number": 33, "onset_of_direct_absorption_at_1_per_μm_eV": 5.59, "onset_above_band_gap_eV": 0.08, "onset_of_direct_absorption_at_10_per_μm_eV": 5.7, "direct_absorption_at_589_nm_per_μm": 0, "efficiency_of_an_ideal_solar_cell_0.5_μm_thick_by_direct_absorption_percent": 0.0}, "ground_state": {"method": "r²SCAN+rVV10", "program": "dft", "energy_above_hull_meV_per_atom": 24, "magnetic_order": "none"}, "notes_on_the_results": {"notes": ["Every transition is moved up by 0.91 eV, which makes the least direct gap 5.51 eV, as in HSE06. That is also its band gap.", "The transition across r²SCAN+rVV10's least direct gap, at Γ, is forbidden or nearly so: its Kane energy 2|p|²/m is under 0.01 eV. The first transition at that point whose mean Kane energy is 1 eV or more lies 0.17 eV higher.", "Up to 13 eV, the mean ε₂, smoothed, has peaks of 4.7 at 6.5 eV, 4.7 at 8.9 eV and 2.7 at 12.5 eV.", "Spin–orbit coupling, which is left out, narrows the least direct gap by 0.13 eV, and may move the onsets by as much."]}, "run_times": {"this_property": ["HSE06 single point with band energies (10 atoms, 16 k-points, bands at 2 k-points): 12 s on 16 vCPUs (AMD EPYC).", "r²SCAN+rVV10 single point with independent-particle optics, 2 runs (10 atoms, 4×4×4 k-mesh): 21 s (1 k-point for the optics, 46 empty bands) and 2.1 min (76 empty bands) on 4 vCPUs (AMD EPYC).", "Together these used 13 vCPU-minutes."]}}